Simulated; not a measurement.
{"series": "Ions by the loss of X from TiCl3X, in the gas", "what_changes": "the ligand X", "about": "These values are gathered from the members' own records, and the series may have further members that aren't given here. A pair of members is compared in the methods that have both. The methods disagree on it if two put it in opposite orders, each by more than any stated margin, and it's otherwise too close to tell if one is within that margin. Signs are counted likewise. A percentage is null where the mean size is within the margin. Agreement between methods doesn't show that they're right.", "quantities": [{"quantity": "the threshold at 0 K of dissociative attachment, with the electron on what is lost, in eV", "methods_and_checks": ["A threshold is the least energy that an electron has to bring for the parts at rest, with no barrier or resonance calculated, and a negative one means that the step gives out energy. Single points in PySCF, in a triple-zeta basis with diffuse functions (quadruple zeta for CCSD(T)), on ωB97X-D3(BJ) structures, with a shared spin–orbit shift and, unless the value is vertical, zero-point energy. A member may never have been made. Each ion has the lowest form that any start reached. Other isomers weren't searched for, and may lie lower. Thresholds of attachment aren't checked against measurements."], "members": [{"member": "e⁻ + TiCpCl3 → TiCl3 + Cp⁻ (X = Cp)", "ωB97M-V": 1.17, "PBE0-D3(BJ)": 1.36, "r²SCAN-D4": 1.52, "B2GP-PLYP-D3(BJ)": 1.68}, {"member": "e⁻ + Ti(MeCp)Cl3 → TiCl3 + MeCp⁻ (X = MeCp, methylcyclopentadienyl)", "ωB97M-V": 1.38, "PBE0-D3(BJ)": 1.56, "r²SCAN-D4": 1.7, "B2GP-PLYP-D3(BJ)": 1.92}, {"member": "e⁻ + Ti(allyl)Cl3 → TiCl3 + allyl⁻ (X = allyl, allyl)", "note": "ωB97M-V is 0.41 eV from CCSD(T) for this value, so the main value is unsure.", "ωB97M-V": 1.15, "PBE0-D3(BJ)": 1.32, "r²SCAN-D4": 1.5, "B2GP-PLYP-D3(BJ)": 1.57, "CCSD(T)": 1.56}, {"member": "e⁻ + TiHCl3 → TiCl3 + H⁻ (X = H)", "ωB97M-V": 1.25, "PBE0-D3(BJ)": 1.41, "r²SCAN-D4": 1.59, "B2GP-PLYP-D3(BJ)": 1.65, "CCSD(T)": 1.54}, {"member": "e⁻ + TiMeCl3 → TiCl3 + CH3⁻ (X = Me)", "ωB97M-V": 2.06, "PBE0-D3(BJ)": 2.24, "r²SCAN-D4": 2.42, "B2GP-PLYP-D3(BJ)": 2.36, "CCSD(T)": 2.31}, {"member": "e⁻ + TiEtCl3 → TiCl3 + C2H5⁻ (X = Et)", "ωB97M-V": 2.23, "PBE0-D3(BJ)": 2.42, "r²SCAN-D4": 2.6, "B2GP-PLYP-D3(BJ)": 2.58, "CCSD(T)": 2.53}, {"member": "e⁻ + Ti(iPr)Cl3 → TiCl3 + iPr⁻ (X = iPr, isopropyl)", "ωB97M-V": 2.17, "PBE0-D3(BJ)": 2.33, "r²SCAN-D4": 2.47, "B2GP-PLYP-D3(BJ)": 2.53, "CCSD(T)": 2.5}, {"member": "e⁻ + Ti(tBu)Cl3 → TiCl3 + tBu⁻ (X = tBu, tert-butyl)", "ωB97M-V": 1.98, "PBE0-D3(BJ)": 2.11, "r²SCAN-D4": 2.21, "B2GP-PLYP-D3(BJ)": 2.33}, {"member": "e⁻ + Ti(CH2tBu)Cl3 → TiCl3 + CH2tBu⁻ (X = CH2tBu, neopentyl)", "ωB97M-V": 1.91, "PBE0-D3(BJ)": 2.12, "r²SCAN-D4": 2.24, "B2GP-PLYP-D3(BJ)": 2.28}, {"member": "e⁻ + Ti(CH2SiMe3)Cl3 → TiCl3 + CH2SiMe3⁻ (X = CH2SiMe3, trimethylsilylmethyl)", "ωB97M-V": 1.4, "PBE0-D3(BJ)": 1.63, "r²SCAN-D4": 1.78, "B2GP-PLYP-D3(BJ)": 1.8}, {"member": "e⁻ + Ti(CH2Ph)Cl3 → TiCl3 + CH2Ph⁻ (X = CH2Ph, benzyl)", "ωB97M-V": 0.83, "PBE0-D3(BJ)": 0.97, "r²SCAN-D4": 1.13, "B2GP-PLYP-D3(BJ)": 1.23}, {"member": "e⁻ + Ti(CF3)Cl3 → TiCl3 + CF3⁻ (X = CF3, trifluoromethyl)", "ωB97M-V": 0.05, "PBE0-D3(BJ)": 0.35, "r²SCAN-D4": 0.61, "B2GP-PLYP-D3(BJ)": 0.44}, {"member": "e⁻ + Ti(vinyl)Cl3 → TiCl3 + C2H3⁻ (X = vinyl, vinyl)", "note": "ωB97M-V is 0.36 eV from CCSD(T) for this value, so the main value is unsure.", "ωB97M-V": 1.7, "PBE0-D3(BJ)": 1.95, "r²SCAN-D4": 2.16, "B2GP-PLYP-D3(BJ)": 2.13, "CCSD(T)": 2.05}, {"member": "e⁻ + TiPhCl3 → TiCl3 + Ph⁻ (X = Ph)", "ωB97M-V": 1.37, "PBE0-D3(BJ)": 1.66, "r²SCAN-D4": 1.86, "B2GP-PLYP-D3(BJ)": 1.87}, {"member": "e⁻ + Ti(SiH3)Cl3 → TiCl3 + SiH3⁻ (X = SiH3, silyl)", "ωB97M-V": 0.15, "PBE0-D3(BJ)": 0.3, "r²SCAN-D4": 0.45, "B2GP-PLYP-D3(BJ)": 0.61, "CCSD(T)": 0.44}, {"member": "e⁻ + Ti(SiMe3)Cl3 → TiCl3 + SiMe3⁻ (X = SiMe3, trimethylsilyl)", "ωB97M-V": 0.97, "PBE0-D3(BJ)": 1.11, "r²SCAN-D4": 1.2, "B2GP-PLYP-D3(BJ)": 1.32}, {"member": "e⁻ + Ti(SiCl3)Cl3 → TiCl3 + SiCl3⁻ (X = SiCl3, trichlorosilyl)", "ωB97M-V": -1.37, "PBE0-D3(BJ)": -1.11, "r²SCAN-D4": -0.9, "B2GP-PLYP-D3(BJ)": -0.85}, {"member": "e⁻ + Ti(GeH3)Cl3 → TiCl3 + GeH3⁻ (X = GeH3, germyl)", "ωB97M-V": -0.17, "PBE0-D3(BJ)": 0.01, "r²SCAN-D4": 0.17, "B2GP-PLYP-D3(BJ)": 0.36, "CCSD(T)": 0.18}, {"member": "e⁻ + TiFCl3 → TiCl3 + F⁻ (X = F)", "ωB97M-V": 1.93, "PBE0-D3(BJ)": 2.1, "r²SCAN-D4": 2.48, "B2GP-PLYP-D3(BJ)": 2.19, "CCSD(T)": 2.24}, {"member": "e⁻ + TiCl4 → TiCl3 + Cl⁻ (X = Cl)", "note": "ωB97M-V is 0.41 eV from CCSD(T) for this value, so the main value is unsure. CCSD(T) is unsure, since its triples move it by 0.64 eV for this value.", "ωB97M-V": 0.03, "PBE0-D3(BJ)": 0.27, "r²SCAN-D4": 0.58, "B2GP-PLYP-D3(BJ)": 0.51, "CCSD(T)": 0.44}, {"member": "e⁻ + TiCl3Br → TiCl3 + Br⁻ (X = Br)", "note": "ωB97M-V is 0.42 eV from CCSD(T) for this value, so the main value is unsure. CCSD(T) is unsure, since its triples move it by 0.69 eV for this value.", "ωB97M-V": -0.38, "PBE0-D3(BJ)": -0.12, "r²SCAN-D4": 0.19, "B2GP-PLYP-D3(BJ)": 0.18, "CCSD(T)": 0.03}, {"member": "e⁻ + TiCl3I → TiCl3 + I⁻ (X = I)", "note": "ωB97M-V is 0.45 eV from CCSD(T) for this value, so the main value is unsure. CCSD(T) is unsure, since its triples move it by 0.76 eV for this value.", "ωB97M-V": -0.9, "PBE0-D3(BJ)": -0.59, "r²SCAN-D4": -0.31, "B2GP-PLYP-D3(BJ)": -0.2, "CCSD(T)": -0.45}, {"member": "e⁻ + TiCl3(NCO) → TiCl3 + NCO⁻ (X = NCO, isocyanato)", "ωB97M-V": 0.27, "PBE0-D3(BJ)": 0.56, "r²SCAN-D4": 0.87, "B2GP-PLYP-D3(BJ)": 0.71, "CCSD(T)": 0.62}, {"member": "e⁻ + TiCl3(NH2) → TiCl3 + NH2⁻ (X = NH2, amido)", "ωB97M-V": 2.53, "PBE0-D3(BJ)": 2.74, "r²SCAN-D4": 2.96, "B2GP-PLYP-D3(BJ)": 2.87, "CCSD(T)": 2.82}, {"member": "e⁻ + TiCl3(NHMe) → TiCl3 + NHMe⁻ (X = NHMe, methylamido)", "note": "ωB97M-V is 0.40 eV from CCSD(T) for this value, so the main value is unsure.", "ωB97M-V": 2.67, "PBE0-D3(BJ)": 2.87, "r²SCAN-D4": 3.09, "B2GP-PLYP-D3(BJ)": 3.1, "CCSD(T)": 3.06}, {"member": "e⁻ + TiCl3(NHtBu) → TiCl3 + NHtBu⁻ (X = NHtBu, tert-butylamido)", "ωB97M-V": 2.42, "PBE0-D3(BJ)": 2.64, "r²SCAN-D4": 2.8, "B2GP-PLYP-D3(BJ)": 2.88}, {"member": "e⁻ + TiCl3(NMe2) → TiCl3 + NMe2⁻ (X = NMe2, dimethylamido)", "note": "ωB97M-V is 0.49 eV from CCSD(T) for this value, so the main value is unsure.", "ωB97M-V": 2.43, "PBE0-D3(BJ)": 2.59, "r²SCAN-D4": 2.78, "B2GP-PLYP-D3(BJ)": 2.92, "CCSD(T)": 2.92}, {"member": "e⁻ + TiCl3(NEtMe) → TiCl3 + NEtMe⁻ (X = NEtMe, ethylmethylamido)", "ωB97M-V": 2.33, "PBE0-D3(BJ)": 2.51, "r²SCAN-D4": 2.68, "B2GP-PLYP-D3(BJ)": 2.84}, {"member": "e⁻ + TiCl3(NEt2) → TiCl3 + NEt2⁻ (X = NEt2, diethylamido)", "ωB97M-V": 2.25, "PBE0-D3(BJ)": 2.43, "r²SCAN-D4": 2.58, "B2GP-PLYP-D3(BJ)": 2.77}, {"member": "e⁻ + TiCl3(NC4H8) → TiCl3 + NC4H8⁻ (X = NC4H8, pyrrolidino)", "ωB97M-V": 2.4, "PBE0-D3(BJ)": 2.57, "r²SCAN-D4": 2.73, "B2GP-PLYP-D3(BJ)": 2.9}, {"member": "e⁻ + TiCl3(NSi2H6) → TiCl3 + NSi2H6⁻ (X = NSi2H6, disilylamido)", "note": "ωB97M-V is 0.44 eV from CCSD(T) for this value, so the main value is unsure.", "ωB97M-V": 0.58, "PBE0-D3(BJ)": 0.81, "r²SCAN-D4": 0.97, "B2GP-PLYP-D3(BJ)": 1.18, "CCSD(T)": 1.03}, {"member": "e⁻ + TiCl3(hmds) → TiCl3 + hmds⁻ (X = hmds, bis(trimethylsilyl)amido)", "ωB97M-V": 0.96, "PBE0-D3(BJ)": 1.24, "r²SCAN-D4": 1.33, "B2GP-PLYP-D3(BJ)": 1.55}, {"member": "e⁻ + TiCl3(OH) → TiCl3 + OH⁻ (X = OH, hydroxo)", "ωB97M-V": 2.48, "PBE0-D3(BJ)": 2.67, "r²SCAN-D4": 2.96, "B2GP-PLYP-D3(BJ)": 2.77, "CCSD(T)": 2.76}, {"member": "e⁻ + TiCl3(OMe) → TiCl3 + OCH3⁻ (X = OMe, methoxo)", "note": "ωB97M-V is 0.42 eV from CCSD(T) for this value, so the main value is unsure.", "ωB97M-V": 2.35, "PBE0-D3(BJ)": 2.5, "r²SCAN-D4": 2.77, "B2GP-PLYP-D3(BJ)": 2.79, "CCSD(T)": 2.77}, {"member": "e⁻ + TiCl3(OEt) → TiCl3 + OEt⁻ (X = OEt, ethoxo)", "note": "ωB97M-V is 0.42 eV from CCSD(T) for this value, so the main value is unsure.", "ωB97M-V": 2.28, "PBE0-D3(BJ)": 2.43, "r²SCAN-D4": 2.67, "B2GP-PLYP-D3(BJ)": 2.71, "CCSD(T)": 2.7}, {"member": "e⁻ + TiCl3(OiPr) → TiCl3 + OiPr⁻ (X = OiPr, isopropoxo)", "ωB97M-V": 2.23, "PBE0-D3(BJ)": 2.39, "r²SCAN-D4": 2.62, "B2GP-PLYP-D3(BJ)": 2.67}, {"member": "e⁻ + TiCl3(OtBu) → TiCl3 + OtBu⁻ (X = OtBu, tert-butoxo)", "ωB97M-V": 2.25, "PBE0-D3(BJ)": 2.43, "r²SCAN-D4": 2.65, "B2GP-PLYP-D3(BJ)": 2.72}, {"member": "e⁻ + TiCl3(OCH2CF3) → TiCl3 + OCH2CF3⁻ (X = OCH2CF3, 2,2,2-trifluoroethoxo)", "ωB97M-V": 1.33, "PBE0-D3(BJ)": 1.51, "r²SCAN-D4": 1.76, "B2GP-PLYP-D3(BJ)": 1.75}, {"member": "e⁻ + TiCl3(OPh) → TiCl3 + OPh⁻ (X = OPh, phenoxo)", "ωB97M-V": 0.84, "PBE0-D3(BJ)": 1.01, "r²SCAN-D4": 1.27, "B2GP-PLYP-D3(BJ)": 1.3}, {"member": "e⁻ + TiCl3(OSiH3) → TiCl3 + SiH3O⁻ (X = OSiH3, siloxo)", "note": "ωB97M-V is 0.39 eV from CCSD(T) for this value, so the main value is unsure.", "ωB97M-V": 1.33, "PBE0-D3(BJ)": 1.51, "r²SCAN-D4": 1.75, "B2GP-PLYP-D3(BJ)": 1.77, "CCSD(T)": 1.71}, {"member": "e⁻ + TiCl3(OSiMe3) → TiCl3 + OSiMe3⁻ (X = OSiMe3, trimethylsiloxo)", "ωB97M-V": 1.72, "PBE0-D3(BJ)": 1.95, "r²SCAN-D4": 2.16, "B2GP-PLYP-D3(BJ)": 2.15}, {"member": "e⁻ + TiCl3(SMe) → TiCl3 + SMe⁻ (X = SMe, methanethiolato)", "note": "ωB97M-V is 0.44 eV from CCSD(T) for this value, so the main value is unsure. CCSD(T) is unsure, since its triples move it by 0.69 eV for this value.", "ωB97M-V": 0.63, "PBE0-D3(BJ)": 0.93, "r²SCAN-D4": 1.21, "B2GP-PLYP-D3(BJ)": 1.22, "CCSD(T)": 1.07}, {"member": "e⁻ + TiCl3(StBu) → TiCl3 + StBu⁻ (X = StBu, tert-butanethiolato)", "note": "ωB97M-V lies 0.33 eV outside the other functionals' range for this value, so the main value is unsure. In smaller compounds of transition metals where it did so, CCSD(T) usually lay towards the others.", "ωB97M-V": 0.45, "PBE0-D3(BJ)": 0.79, "r²SCAN-D4": 1.03, "B2GP-PLYP-D3(BJ)": 1.09}, {"member": "e⁻ + TiCl3(O2CH) → TiCl3 + O2CH⁻ (X = O2CH, formato)", "note": "ωB97M-V is 0.43 eV from CCSD(T) for this value, so the main value is unsure.", "ωB97M-V": 0.32, "PBE0-D3(BJ)": 0.46, "r²SCAN-D4": 0.82, "B2GP-PLYP-D3(BJ)": 0.69, "CCSD(T)": 0.75}, {"member": "e⁻ + TiCl3(OAc) → TiCl3 + OAc⁻ (X = OAc, acetato)", "note": "ωB97M-V is 0.41 eV from CCSD(T) for this value, so the main value is unsure.", "ωB97M-V": 0.67, "PBE0-D3(BJ)": 0.83, "r²SCAN-D4": 1.18, "B2GP-PLYP-D3(BJ)": 1.05, "CCSD(T)": 1.08}, {"member": "e⁻ + TiCl3(acac) → TiCl3 + acac⁻ (X = acac, acetylacetonato)", "ωB97M-V": 0.87, "PBE0-D3(BJ)": 1.06, "r²SCAN-D4": 1.37, "B2GP-PLYP-D3(BJ)": 1.3}, {"member": "e⁻ + TiCl3(hfac) → TiCl3 + hfac⁻ (X = hfac, hexafluoroacetylacetonato)", "ωB97M-V": -0.49, "PBE0-D3(BJ)": -0.3, "r²SCAN-D4": 0.0, "B2GP-PLYP-D3(BJ)": -0.04}, {"member": "e⁻ + TiCl3(Me-amd) → TiCl3 + Me-amd⁻ (X = Me-amd, N,N'-dimethylacetamidinato)", "ωB97M-V": 1.67, "PBE0-D3(BJ)": 1.89, "r²SCAN-D4": 2.07, "B2GP-PLYP-D3(BJ)": 2.16}, {"member": "e⁻ + TiCl3(dmae) → TiCl3 + dmae⁻ (X = dmae, 2-dimethylaminoethoxo)", "ωB97M-V": 2.5, "PBE0-D3(BJ)": 2.61, "r²SCAN-D4": 2.83, "B2GP-PLYP-D3(BJ)": 2.97}, {"member": "e⁻ + TiCl3(dmp) → TiCl3 + dmp⁻ (X = dmp, 3-dimethylaminopropyl)", "ωB97M-V": 2.61, "PBE0-D3(BJ)": 2.79, "r²SCAN-D4": 2.9, "B2GP-PLYP-D3(BJ)": 3.06}], "agreement": {"margin": 0.05, "all methods": {"on_each_member's_sign": {"agree": 45, "disagree": 2, "too_close_to_tell": 3}, "on_each_pair's_order": {"agree": 1131, "disagree": 24, "too_close_to_tell": 70}}, "PBE0-D3(BJ) against ωB97M-V": {"on_each_member's_sign": {"agree": 47, "disagree": 0, "too_close_to_tell": 3}, "on_each_pair's_order": {"agree": 1169, "disagree": 0, "too_close_to_tell": 56}, "mean_difference": 0.201, "mean_absolute_difference_as_percent_of_the_mean_size": 13.9, "mean_absolute_difference_in_changes_between_members_as_percent_of_their_mean_size": 5.0}, "r²SCAN-D4 against ωB97M-V": {"on_each_member's_sign": {"agree": 45, "disagree": 2, "too_close_to_tell": 3}, "on_each_pair's_order": {"agree": 1156, "disagree": 9, "too_close_to_tell": 60}, "mean_difference": 0.413, "mean_absolute_difference_as_percent_of_the_mean_size": 28.5, "mean_absolute_difference_in_changes_between_members_as_percent_of_their_mean_size": 9.4}, "B2GP-PLYP-D3(BJ) against ωB97M-V": {"on_each_member's_sign": {"agree": 45, "disagree": 2, "too_close_to_tell": 3}, "on_each_pair's_order": {"agree": 1154, "disagree": 4, "too_close_to_tell": 67}, "mean_difference": 0.451, "mean_absolute_difference_as_percent_of_the_mean_size": 31.1, "mean_absolute_difference_in_changes_between_members_as_percent_of_their_mean_size": 8.5}, "CCSD(T) against ωB97M-V": {"on_each_member's_sign": {"agree": 21, "disagree": 1, "too_close_to_tell": 2}, "on_each_pair's_order": {"agree": 263, "disagree": 1, "too_close_to_tell": 12}, "mean_difference": 0.371, "mean_absolute_difference_as_percent_of_the_mean_size": 27.3, "mean_absolute_difference_in_changes_between_members_as_percent_of_their_mean_size": 6.1}}}, {"quantity": "the threshold at 0 K of dissociative ionisation, in eV", "methods_and_checks": ["A threshold is the least energy that an electron has to bring for the parts at rest, with no barrier or resonance calculated, and a negative one means that the step gives out energy. Single points in PySCF, in a triple-zeta basis with diffuse functions (quadruple zeta for CCSD(T)), on ωB97X-D3(BJ) structures, with a shared spin–orbit shift and, unless the value is vertical, zero-point energy. A member may never have been made. Each ion has the lowest form that any start reached. Other isomers weren't searched for, and may lie lower. The check that follows covers only the members that are marked as within it. On 16 measured thresholds of dissociative ionisation (of halomethanes, three hydrides and three carbonyls), ωB97M-V is off by a mean of 0.25 eV (2.1%), which passes the limit of 3% that was set beforehand, as do its trends."], "members": [{"member": "e⁻ + TiCpCl3 → TiCl3⁺ + Cp + 2 e⁻ (X = Cp)", "ωB97M-V": 12.13, "PBE0-D3(BJ)": 12.06, "r²SCAN-D4": 11.88, "B2GP-PLYP-D3(BJ)": 12.28}, {"member": "e⁻ + Ti(MeCp)Cl3 → TiCl3⁺ + MeCp + 2 e⁻ (X = MeCp, methylcyclopentadienyl)", "ωB97M-V": 12.16, "PBE0-D3(BJ)": 12.08, "r²SCAN-D4": 11.87, "B2GP-PLYP-D3(BJ)": 12.33}, {"member": "e⁻ + Ti(allyl)Cl3 → TiCl3⁺ + allyl + 2 e⁻ (X = allyl, allyl)", "ωB97M-V": 10.81, "PBE0-D3(BJ)": 10.7, "r²SCAN-D4": 10.51, "B2GP-PLYP-D3(BJ)": 10.79, "CCSD(T)": 10.89}, {"member": "e⁻ + TiHCl3 → TiCl3⁺ + H + 2 e⁻ (X = H)", "ωB97M-V": 11.19, "PBE0-D3(BJ)": 10.97, "r²SCAN-D4": 10.93, "B2GP-PLYP-D3(BJ)": 10.92, "CCSD(T)": 11.11}, {"member": "e⁻ + TiMeCl3 → TiCl3⁺ + CH3 + 2 e⁻ (X = Me)", "ωB97M-V": 11.29, "PBE0-D3(BJ)": 11.14, "r²SCAN-D4": 10.96, "B2GP-PLYP-D3(BJ)": 11.07, "CCSD(T)": 11.22}, {"member": "e⁻ + TiEtCl3 → TiCl3⁺ + C2H5 + 2 e⁻ (X = Et)", "ωB97M-V": 11.16, "PBE0-D3(BJ)": 11.01, "r²SCAN-D4": 10.83, "B2GP-PLYP-D3(BJ)": 11.0, "CCSD(T)": 11.16}, {"member": "e⁻ + Ti(iPr)Cl3 → TiCl3⁺ + iPr + 2 e⁻ (X = iPr, isopropyl)", "ωB97M-V": 11.06, "PBE0-D3(BJ)": 10.9, "r²SCAN-D4": 10.71, "B2GP-PLYP-D3(BJ)": 10.94, "CCSD(T)": 11.12}, {"member": "e⁻ + Ti(tBu)Cl3 → TiCl3⁺ + tBu + 2 e⁻ (X = tBu, tert-butyl)", "ωB97M-V": 11.02, "PBE0-D3(BJ)": 10.84, "r²SCAN-D4": 10.65, "B2GP-PLYP-D3(BJ)": 10.95}, {"member": "e⁻ + Ti(CH2tBu)Cl3 → TiCl3⁺ + CH2tBu + 2 e⁻ (X = CH2tBu, neopentyl)", "ωB97M-V": 11.21, "PBE0-D3(BJ)": 11.06, "r²SCAN-D4": 10.86, "B2GP-PLYP-D3(BJ)": 11.07}, {"member": "e⁻ + Ti(CH2SiMe3)Cl3 → TiCl3⁺ + CH2SiMe3 + 2 e⁻ (X = CH2SiMe3, trimethylsilylmethyl)", "ωB97M-V": 11.44, "PBE0-D3(BJ)": 11.33, "r²SCAN-D4": 11.13, "B2GP-PLYP-D3(BJ)": 11.34}, {"member": "e⁻ + Ti(CH2Ph)Cl3 → TiCl3⁺ + CH2Ph + 2 e⁻ (X = CH2Ph, benzyl)", "note": "In the reference determinant of B2GP-PLYP-D3(BJ), CH2Ph is a mixture of spins (⟨S²⟩ is 0.95, against 0.75 for a pure doublet), which makes B2GP-PLYP-D3(BJ) less sure.", "ωB97M-V": 10.88, "PBE0-D3(BJ)": 10.76, "r²SCAN-D4": 10.58, "B2GP-PLYP-D3(BJ)": 10.97}, {"member": "e⁻ + Ti(CF3)Cl3 → TiCl3⁺ + CF3 + 2 e⁻ (X = CF3, trifluoromethyl)", "ωB97M-V": 11.07, "PBE0-D3(BJ)": 10.82, "r²SCAN-D4": 10.78, "B2GP-PLYP-D3(BJ)": 10.85}, {"member": "e⁻ + Ti(vinyl)Cl3 → TiCl3⁺ + C2H3 + 2 e⁻ (X = vinyl, vinyl)", "ωB97M-V": 11.57, "PBE0-D3(BJ)": 11.45, "r²SCAN-D4": 11.29, "B2GP-PLYP-D3(BJ)": 11.49, "CCSD(T)": 11.58}, {"member": "e⁻ + TiPhCl3 → TiCl3⁺ + Ph + 2 e⁻ (X = Ph)", "ωB97M-V": 11.67, "PBE0-D3(BJ)": 11.55, "r²SCAN-D4": 11.38, "B2GP-PLYP-D3(BJ)": 11.69}, {"member": "e⁻ + Ti(SiH3)Cl3 → TiCl3⁺ + SiH3 + 2 e⁻ (X = SiH3, silyl)", "ωB97M-V": 10.77, "PBE0-D3(BJ)": 10.59, "r²SCAN-D4": 10.39, "B2GP-PLYP-D3(BJ)": 10.61, "CCSD(T)": 10.68}, {"member": "e⁻ + Ti(SiMe3)Cl3 → TiCl3⁺ + SiMe3 + 2 e⁻ (X = SiMe3, trimethylsilyl)", "ωB97M-V": 11.07, "PBE0-D3(BJ)": 10.81, "r²SCAN-D4": 10.56, "B2GP-PLYP-D3(BJ)": 10.85}, {"member": "e⁻ + Ti(SiCl3)Cl3 → TiCl3⁺ + SiCl3 + 2 e⁻ (X = SiCl3, trichlorosilyl)", "ωB97M-V": 10.83, "PBE0-D3(BJ)": 10.66, "r²SCAN-D4": 10.46, "B2GP-PLYP-D3(BJ)": 10.76}, {"member": "e⁻ + Ti(GeH3)Cl3 → TiCl3⁺ + GeH3 + 2 e⁻ (X = GeH3, germyl)", "ωB97M-V": 10.64, "PBE0-D3(BJ)": 10.56, "r²SCAN-D4": 10.41, "B2GP-PLYP-D3(BJ)": 10.64, "CCSD(T)": 10.64}, {"member": "e⁻ + TiFCl3 → TiCl3⁺ + F + 2 e⁻ (X = F)", "ωB97M-V": 14.44, "PBE0-D3(BJ)": 14.3, "r²SCAN-D4": 14.44, "B2GP-PLYP-D3(BJ)": 14.3, "CCSD(T)": 14.44}, {"member": "e⁻ + TiCl4 → TiCl3⁺ + Cl + 2 e⁻ (X = Cl)", "ωB97M-V": 12.79, "PBE0-D3(BJ)": 12.77, "r²SCAN-D4": 12.82, "B2GP-PLYP-D3(BJ)": 12.77, "CCSD(T)": 12.82}, {"member": "e⁻ + TiCl3Br → TiCl3⁺ + Br + 2 e⁻ (X = Br)", "ωB97M-V": 12.02, "PBE0-D3(BJ)": 12.12, "r²SCAN-D4": 12.19, "B2GP-PLYP-D3(BJ)": 12.17, "CCSD(T)": 12.15}, {"member": "e⁻ + TiCl3I → TiCl3⁺ + I + 2 e⁻ (X = I)", "ωB97M-V": 11.2, "PBE0-D3(BJ)": 11.35, "r²SCAN-D4": 11.36, "B2GP-PLYP-D3(BJ)": 11.47, "CCSD(T)": 11.34}, {"member": "e⁻ + TiCl3(NCO) → TiCl3⁺ + NCO + 2 e⁻ (X = NCO, isocyanato)", "ωB97M-V": 12.93, "PBE0-D3(BJ)": 12.95, "r²SCAN-D4": 12.89, "B2GP-PLYP-D3(BJ)": 13.06, "CCSD(T)": 13.05}, {"member": "e⁻ + TiCl3(NH2) → TiCl3⁺ + NH2 + 2 e⁻ (X = NH2, amido)", "ωB97M-V": 12.38, "PBE0-D3(BJ)": 12.26, "r²SCAN-D4": 12.16, "B2GP-PLYP-D3(BJ)": 12.27, "CCSD(T)": 12.4}, {"member": "e⁻ + TiCl3(NHMe) → TiCl3⁺ + NHMe + 2 e⁻ (X = NHMe, methylamido)", "ωB97M-V": 12.23, "PBE0-D3(BJ)": 12.11, "r²SCAN-D4": 12.01, "B2GP-PLYP-D3(BJ)": 12.22, "CCSD(T)": 12.35}, {"member": "e⁻ + TiCl3(NHtBu) → TiCl3⁺ + NHtBu + 2 e⁻ (X = NHtBu, tert-butylamido)", "ωB97M-V": 12.34, "PBE0-D3(BJ)": 12.23, "r²SCAN-D4": 12.1, "B2GP-PLYP-D3(BJ)": 12.37}, {"member": "e⁻ + TiCl3(NMe2) → TiCl3⁺ + NMe2 + 2 e⁻ (X = NMe2, dimethylamido)", "ωB97M-V": 12.07, "PBE0-D3(BJ)": 11.97, "r²SCAN-D4": 11.85, "B2GP-PLYP-D3(BJ)": 12.15, "CCSD(T)": 12.28}, {"member": "e⁻ + TiCl3(NEtMe) → TiCl3⁺ + NEtMe + 2 e⁻ (X = NEtMe, ethylmethylamido)", "ωB97M-V": 12.07, "PBE0-D3(BJ)": 11.97, "r²SCAN-D4": 11.85, "B2GP-PLYP-D3(BJ)": 12.17}, {"member": "e⁻ + TiCl3(NEt2) → TiCl3⁺ + NEt2 + 2 e⁻ (X = NEt2, diethylamido)", "ωB97M-V": 12.08, "PBE0-D3(BJ)": 11.98, "r²SCAN-D4": 11.85, "B2GP-PLYP-D3(BJ)": 12.19}, {"member": "e⁻ + TiCl3(NC4H8) → TiCl3⁺ + NC4H8 + 2 e⁻ (X = NC4H8, pyrrolidino)", "ωB97M-V": 12.08, "PBE0-D3(BJ)": 11.96, "r²SCAN-D4": 11.84, "B2GP-PLYP-D3(BJ)": 12.19}, {"member": "e⁻ + TiCl3(NSi2H6) → TiCl3⁺ + NSi2H6 + 2 e⁻ (X = NSi2H6, disilylamido)", "ωB97M-V": 12.73, "PBE0-D3(BJ)": 12.64, "r²SCAN-D4": 12.49, "B2GP-PLYP-D3(BJ)": 12.88, "CCSD(T)": 12.92}, {"member": "e⁻ + TiCl3(hmds) → TiCl3⁺ + hmds + 2 e⁻ (X = hmds, bis(trimethylsilyl)amido)", "ωB97M-V": 12.74, "PBE0-D3(BJ)": 12.65, "r²SCAN-D4": 12.45, "B2GP-PLYP-D3(BJ)": 12.93}, {"member": "e⁻ + TiCl3(OH) → TiCl3⁺ + OH + 2 e⁻ (X = OH, hydroxo)", "ωB97M-V": 13.36, "PBE0-D3(BJ)": 13.23, "r²SCAN-D4": 13.24, "B2GP-PLYP-D3(BJ)": 13.27, "CCSD(T)": 13.4}, {"member": "e⁻ + TiCl3(OMe) → TiCl3⁺ + OCH3 + 2 e⁻ (X = OMe, methoxo)", "ωB97M-V": 12.99, "PBE0-D3(BJ)": 12.85, "r²SCAN-D4": 12.83, "B2GP-PLYP-D3(BJ)": 13.04, "CCSD(T)": 13.17}, {"member": "e⁻ + TiCl3(OEt) → TiCl3⁺ + OEt + 2 e⁻ (X = OEt, ethoxo)", "note": "OEt keeps 1 imaginary mode, of up to 64i cm⁻¹, which pushing the atoms that way didn't remove.", "ωB97M-V": 13.0, "PBE0-D3(BJ)": 12.87, "r²SCAN-D4": 12.84, "B2GP-PLYP-D3(BJ)": 13.08, "CCSD(T)": 13.21}, {"member": "e⁻ + TiCl3(OiPr) → TiCl3⁺ + OiPr + 2 e⁻ (X = OiPr, isopropoxo)", "ωB97M-V": 13.13, "PBE0-D3(BJ)": 13.0, "r²SCAN-D4": 12.96, "B2GP-PLYP-D3(BJ)": 13.21}, {"member": "e⁻ + TiCl3(OtBu) → TiCl3⁺ + OtBu + 2 e⁻ (X = OtBu, tert-butoxo)", "ωB97M-V": 13.2, "PBE0-D3(BJ)": 13.07, "r²SCAN-D4": 13.03, "B2GP-PLYP-D3(BJ)": 13.3}, {"member": "e⁻ + TiCl3(OCH2CF3) → TiCl3⁺ + OCH2CF3 + 2 e⁻ (X = OCH2CF3, 2,2,2-trifluoroethoxo)", "ωB97M-V": 12.96, "PBE0-D3(BJ)": 12.82, "r²SCAN-D4": 12.8, "B2GP-PLYP-D3(BJ)": 13.0}, {"member": "e⁻ + TiCl3(OPh) → TiCl3⁺ + OPh + 2 e⁻ (X = OPh, phenoxo)", "note": "In the reference determinant of B2GP-PLYP-D3(BJ), OPh is a mixture of spins (⟨S²⟩ is 0.97, against 0.75 for a pure doublet), which makes B2GP-PLYP-D3(BJ) less sure.", "ωB97M-V": 12.21, "PBE0-D3(BJ)": 12.14, "r²SCAN-D4": 12.1, "B2GP-PLYP-D3(BJ)": 12.46}, {"member": "e⁻ + TiCl3(OSiH3) → TiCl3⁺ + SiH3O + 2 e⁻ (X = OSiH3, siloxo)", "ωB97M-V": 13.67, "PBE0-D3(BJ)": 13.54, "r²SCAN-D4": 13.5, "B2GP-PLYP-D3(BJ)": 13.74, "CCSD(T)": 13.84}, {"member": "e⁻ + TiCl3(OSiMe3) → TiCl3⁺ + OSiMe3 + 2 e⁻ (X = OSiMe3, trimethylsiloxo)", "ωB97M-V": 13.79, "PBE0-D3(BJ)": 13.66, "r²SCAN-D4": 13.6, "B2GP-PLYP-D3(BJ)": 13.87}, {"member": "e⁻ + TiCl3(SMe) → TiCl3⁺ + SMe + 2 e⁻ (X = SMe, methanethiolato)", "ωB97M-V": 11.6, "PBE0-D3(BJ)": 11.59, "r²SCAN-D4": 11.57, "B2GP-PLYP-D3(BJ)": 11.7, "CCSD(T)": 11.73}, {"member": "e⁻ + TiCl3(StBu) → TiCl3⁺ + StBu + 2 e⁻ (X = StBu, tert-butanethiolato)", "ωB97M-V": 11.68, "PBE0-D3(BJ)": 11.69, "r²SCAN-D4": 11.65, "B2GP-PLYP-D3(BJ)": 11.82}, {"member": "e⁻ + TiCl3(O2CH) → TiCl3⁺ + O2CH + 2 e⁻ (X = O2CH, formato)", "ωB97M-V": 13.0, "PBE0-D3(BJ)": 12.78, "r²SCAN-D4": 12.69, "B2GP-PLYP-D3(BJ)": 13.06, "CCSD(T)": 13.18}, {"member": "e⁻ + TiCl3(OAc) → TiCl3⁺ + OAc + 2 e⁻ (X = OAc, acetato)", "ωB97M-V": 13.07, "PBE0-D3(BJ)": 12.83, "r²SCAN-D4": 12.72, "B2GP-PLYP-D3(BJ)": 12.97, "CCSD(T)": 13.18}, {"member": "e⁻ + TiCl3(acac) → TiCl3⁺ + acac + 2 e⁻ (X = acac, acetylacetonato)", "ωB97M-V": 12.76, "PBE0-D3(BJ)": 12.72, "r²SCAN-D4": 12.74, "B2GP-PLYP-D3(BJ)": 12.87}, {"member": "e⁻ + TiCl3(hfac) → TiCl3⁺ + hfac + 2 e⁻ (X = hfac, hexafluoroacetylacetonato)", "ωB97M-V": 12.69, "PBE0-D3(BJ)": 12.67, "r²SCAN-D4": 12.69, "B2GP-PLYP-D3(BJ)": 12.89}, {"member": "e⁻ + TiCl3(Me-amd) → TiCl3⁺ + Me-amd + 2 e⁻ (X = Me-amd, N,N'-dimethylacetamidinato)", "ωB97M-V": 12.53, "PBE0-D3(BJ)": 12.44, "r²SCAN-D4": 12.3, "B2GP-PLYP-D3(BJ)": 12.69}, {"member": "e⁻ + TiCl3(dmae) → TiCl3⁺ + dmae + 2 e⁻ (X = dmae, 2-dimethylaminoethoxo)", "ωB97M-V": 13.41, "PBE0-D3(BJ)": 13.15, "r²SCAN-D4": 13.0, "B2GP-PLYP-D3(BJ)": 13.55}, {"member": "e⁻ + TiCl3(dmp) → TiCl3⁺ + dmp + 2 e⁻ (X = dmp, 3-dimethylaminopropyl)", "ωB97M-V": 11.83, "PBE0-D3(BJ)": 11.65, "r²SCAN-D4": 11.44, "B2GP-PLYP-D3(BJ)": 11.76}], "agreement": {"margin": 0.05, "all methods": {"on_each_member's_sign": {"agree": 50, "disagree": 0}, "on_each_pair's_order": {"agree": 1106, "disagree": 43, "too_close_to_tell": 76}}, "PBE0-D3(BJ) against ωB97M-V": {"on_each_member's_sign": {"agree": 50, "disagree": 0}, "on_each_pair's_order": {"agree": 1153, "disagree": 8, "too_close_to_tell": 64}, "mean_difference": -0.114, "mean_absolute_difference_as_percent_of_the_mean_size": 1.0, "mean_absolute_difference_in_changes_between_members_as_percent_of_their_mean_size": 8.0}, "r²SCAN-D4 against ωB97M-V": {"on_each_member's_sign": {"agree": 50, "disagree": 0}, "on_each_pair's_order": {"agree": 1131, "disagree": 21, "too_close_to_tell": 73}, "mean_difference": -0.215, "mean_absolute_difference_as_percent_of_the_mean_size": 1.9, "mean_absolute_difference_in_changes_between_members_as_percent_of_their_mean_size": 14.7}, "B2GP-PLYP-D3(BJ) against ωB97M-V": {"on_each_member's_sign": {"agree": 50, "disagree": 0}, "on_each_pair's_order": {"agree": 1136, "disagree": 16, "too_close_to_tell": 73}, "mean_difference": 0.0204, "mean_absolute_difference_as_percent_of_the_mean_size": 1.0, "mean_absolute_difference_in_changes_between_members_as_percent_of_their_mean_size": 14.3}, "CCSD(T) against ωB97M-V": {"on_each_member's_sign": {"agree": 24, "disagree": 0}, "on_each_pair's_order": {"agree": 258, "disagree": 2, "too_close_to_tell": 16}, "mean_difference": 0.0788, "mean_absolute_difference_as_percent_of_the_mean_size": 0.8, "mean_absolute_difference_in_changes_between_members_as_percent_of_their_mean_size": 8.9}}}, {"quantity": "the threshold at 0 K of dissociative attachment, with the electron on what remains, in eV", "methods_and_checks": ["A threshold is the least energy that an electron has to bring for the parts at rest, with no barrier or resonance calculated, and a negative one means that the step gives out energy. Single points in PySCF, in a triple-zeta basis with diffuse functions (quadruple zeta for CCSD(T)), on ωB97X-D3(BJ) structures, with a shared spin–orbit shift and, unless the value is vertical, zero-point energy. A member may never have been made. Each ion has the lowest form that any start reached. Other isomers weren't searched for, and may lie lower. Thresholds of attachment aren't checked against measurements."], "members": [{"member": "e⁻ + TiCpCl3 → TiCl3⁻ + Cp (X = Cp)", "ωB97M-V": 0.77, "PBE0-D3(BJ)": 1.05, "r²SCAN-D4": 1.37, "B2GP-PLYP-D3(BJ)": 1.52}, {"member": "e⁻ + Ti(MeCp)Cl3 → TiCl3⁻ + MeCp (X = MeCp, methylcyclopentadienyl)", "ωB97M-V": 0.8, "PBE0-D3(BJ)": 1.07, "r²SCAN-D4": 1.37, "B2GP-PLYP-D3(BJ)": 1.57}, {"member": "e⁻ + Ti(allyl)Cl3 → TiCl3⁻ + allyl (X = allyl, allyl)", "note": "ωB97M-V is 0.62 eV from CCSD(T) for this value, so the main value is unsure. CCSD(T) is unsure, since its triples move it by 0.97 eV for this value.", "ωB97M-V": -0.54, "PBE0-D3(BJ)": -0.32, "r²SCAN-D4": 0.0, "B2GP-PLYP-D3(BJ)": 0.03, "CCSD(T)": 0.07}, {"member": "e⁻ + TiHCl3 → TiCl3⁻ + H (X = H)", "note": "ωB97M-V is 0.46 eV from CCSD(T) for this value, so the main value is unsure. CCSD(T) is unsure, since its triples move it by 0.69 eV for this value.", "ωB97M-V": -0.16, "PBE0-D3(BJ)": -0.04, "r²SCAN-D4": 0.43, "B2GP-PLYP-D3(BJ)": 0.16, "CCSD(T)": 0.3}, {"member": "e⁻ + TiMeCl3 → TiCl3⁻ + CH3 (X = Me)", "note": "ωB97M-V is 0.48 eV from CCSD(T) for this value, so the main value is unsure. CCSD(T) is unsure, since its triples move it by 0.79 eV for this value.", "ωB97M-V": -0.07, "PBE0-D3(BJ)": 0.13, "r²SCAN-D4": 0.46, "B2GP-PLYP-D3(BJ)": 0.31, "CCSD(T)": 0.41}, {"member": "e⁻ + TiEtCl3 → TiCl3⁻ + C2H5 (X = Et)", "note": "ωB97M-V is 0.54 eV from CCSD(T) for this value, so the main value is unsure. CCSD(T) is unsure, since its triples move it by 0.80 eV for this value.", "ωB97M-V": -0.19, "PBE0-D3(BJ)": 0.0, "r²SCAN-D4": 0.32, "B2GP-PLYP-D3(BJ)": 0.24, "CCSD(T)": 0.35}, {"member": "e⁻ + Ti(iPr)Cl3 → TiCl3⁻ + iPr (X = iPr, isopropyl)", "note": "ωB97M-V is 0.61 eV from CCSD(T) for this value, so the main value is unsure. CCSD(T) is unsure, since its triples move it by 0.82 eV for this value.", "ωB97M-V": -0.3, "PBE0-D3(BJ)": -0.11, "r²SCAN-D4": 0.21, "B2GP-PLYP-D3(BJ)": 0.18, "CCSD(T)": 0.31}, {"member": "e⁻ + Ti(tBu)Cl3 → TiCl3⁻ + tBu (X = tBu, tert-butyl)", "ωB97M-V": -0.34, "PBE0-D3(BJ)": -0.17, "r²SCAN-D4": 0.14, "B2GP-PLYP-D3(BJ)": 0.19}, {"member": "e⁻ + Ti(CH2tBu)Cl3 → TiCl3⁻ + CH2tBu (X = CH2tBu, neopentyl)", "ωB97M-V": -0.15, "PBE0-D3(BJ)": 0.05, "r²SCAN-D4": 0.36, "B2GP-PLYP-D3(BJ)": 0.31}, {"member": "e⁻ + Ti(CH2SiMe3)Cl3 → TiCl3⁻ + CH2SiMe3 (X = CH2SiMe3, trimethylsilylmethyl)", "ωB97M-V": 0.09, "PBE0-D3(BJ)": 0.32, "r²SCAN-D4": 0.63, "B2GP-PLYP-D3(BJ)": 0.59}, {"member": "e⁻ + Ti(CH2Ph)Cl3 → TiCl3⁻ + CH2Ph (X = CH2Ph, benzyl)", "note": "In the reference determinant of B2GP-PLYP-D3(BJ), CH2Ph is a mixture of spins (⟨S²⟩ is 0.95, against 0.75 for a pure doublet), which makes B2GP-PLYP-D3(BJ) less sure.", "ωB97M-V": -0.48, "PBE0-D3(BJ)": -0.25, "r²SCAN-D4": 0.08, "B2GP-PLYP-D3(BJ)": 0.21}, {"member": "e⁻ + Ti(CF3)Cl3 → TiCl3⁻ + CF3 (X = CF3, trifluoromethyl)", "ωB97M-V": -0.29, "PBE0-D3(BJ)": -0.19, "r²SCAN-D4": 0.27, "B2GP-PLYP-D3(BJ)": 0.09}, {"member": "e⁻ + Ti(vinyl)Cl3 → TiCl3⁻ + C2H3 (X = vinyl, vinyl)", "note": "ωB97M-V is 0.54 eV from CCSD(T) for this value, so the main value is unsure. CCSD(T) is unsure, since its triples move it by 0.85 eV for this value.", "ωB97M-V": 0.22, "PBE0-D3(BJ)": 0.44, "r²SCAN-D4": 0.78, "B2GP-PLYP-D3(BJ)": 0.73, "CCSD(T)": 0.76}, {"member": "e⁻ + TiPhCl3 → TiCl3⁻ + Ph (X = Ph)", "ωB97M-V": 0.31, "PBE0-D3(BJ)": 0.54, "r²SCAN-D4": 0.87, "B2GP-PLYP-D3(BJ)": 0.93}, {"member": "e⁻ + Ti(SiH3)Cl3 → TiCl3⁻ + SiH3 (X = SiH3, silyl)", "note": "ωB97M-V is 0.44 eV from CCSD(T) for this value, so the main value is unsure. CCSD(T) is unsure, since its triples move it by 0.75 eV for this value.", "ωB97M-V": -0.58, "PBE0-D3(BJ)": -0.42, "r²SCAN-D4": -0.11, "B2GP-PLYP-D3(BJ)": -0.15, "CCSD(T)": -0.14}, {"member": "e⁻ + Ti(SiMe3)Cl3 → TiCl3⁻ + SiMe3 (X = SiMe3, trimethylsilyl)", "ωB97M-V": -0.28, "PBE0-D3(BJ)": -0.21, "r²SCAN-D4": 0.05, "B2GP-PLYP-D3(BJ)": 0.09}, {"member": "e⁻ + Ti(SiCl3)Cl3 → TiCl3⁻ + SiCl3 (X = SiCl3, trichlorosilyl)", "ωB97M-V": -0.53, "PBE0-D3(BJ)": -0.35, "r²SCAN-D4": -0.05, "B2GP-PLYP-D3(BJ)": 0.0}, {"member": "e⁻ + Ti(GeH3)Cl3 → TiCl3⁻ + GeH3 (X = GeH3, germyl)", "note": "ωB97M-V is 0.54 eV from CCSD(T) for this value, so the main value is unsure. CCSD(T) is unsure, since its triples move it by 0.80 eV for this value.", "ωB97M-V": -0.72, "PBE0-D3(BJ)": -0.45, "r²SCAN-D4": -0.09, "B2GP-PLYP-D3(BJ)": -0.12, "CCSD(T)": -0.17}, {"member": "e⁻ + TiFCl3 → TiCl3⁻ + F (X = F)", "note": "ωB97M-V is 0.54 eV from CCSD(T) for this value, so the main value is unsure. CCSD(T) is unsure, since its triples move it by 0.95 eV for this value.", "ωB97M-V": 3.08, "PBE0-D3(BJ)": 3.29, "r²SCAN-D4": 3.93, "B2GP-PLYP-D3(BJ)": 3.54, "CCSD(T)": 3.63}, {"member": "e⁻ + TiCl4 → TiCl3⁻ + Cl (X = Cl)", "note": "ωB97M-V is 0.57 eV from CCSD(T) for this value, so the main value is unsure. CCSD(T) is unsure, since its triples move it by 1.02 eV for this value.", "ωB97M-V": 1.43, "PBE0-D3(BJ)": 1.76, "r²SCAN-D4": 2.32, "B2GP-PLYP-D3(BJ)": 2.01, "CCSD(T)": 2.0}, {"member": "e⁻ + TiCl3Br → TiCl3⁻ + Br (X = Br)", "note": "ωB97M-V is 0.67 eV from CCSD(T) for this value, so the main value is unsure. CCSD(T) is unsure, since its triples move it by 1.05 eV for this value.", "ωB97M-V": 0.67, "PBE0-D3(BJ)": 1.11, "r²SCAN-D4": 1.68, "B2GP-PLYP-D3(BJ)": 1.42, "CCSD(T)": 1.34}, {"member": "e⁻ + TiCl3I → TiCl3⁻ + I (X = I)", "note": "ωB97M-V is 0.69 eV from CCSD(T) for this value, so the main value is unsure. CCSD(T) is unsure, since its triples move it by 1.10 eV for this value.", "ωB97M-V": -0.16, "PBE0-D3(BJ)": 0.34, "r²SCAN-D4": 0.85, "B2GP-PLYP-D3(BJ)": 0.72, "CCSD(T)": 0.53}, {"member": "e⁻ + TiCl3(NCO) → TiCl3⁻ + NCO (X = NCO, isocyanato)", "note": "ωB97M-V is 0.66 eV from CCSD(T) for this value, so the main value is unsure. CCSD(T) is unsure, since its triples move it by 0.97 eV for this value.", "ωB97M-V": 1.58, "PBE0-D3(BJ)": 1.94, "r²SCAN-D4": 2.39, "B2GP-PLYP-D3(BJ)": 2.31, "CCSD(T)": 2.24}, {"member": "e⁻ + TiCl3(NH2) → TiCl3⁻ + NH2 (X = NH2, amido)", "note": "ωB97M-V is 0.57 eV from CCSD(T) for this value, so the main value is unsure. CCSD(T) is unsure, since its triples move it by 0.92 eV for this value.", "ωB97M-V": 1.02, "PBE0-D3(BJ)": 1.24, "r²SCAN-D4": 1.66, "B2GP-PLYP-D3(BJ)": 1.51, "CCSD(T)": 1.59}, {"member": "e⁻ + TiCl3(NHMe) → TiCl3⁻ + NHMe (X = NHMe, methylamido)", "note": "ωB97M-V is 0.67 eV from CCSD(T) for this value, so the main value is unsure. CCSD(T) is unsure, since its triples move it by 0.95 eV for this value.", "ωB97M-V": 0.87, "PBE0-D3(BJ)": 1.1, "r²SCAN-D4": 1.5, "B2GP-PLYP-D3(BJ)": 1.46, "CCSD(T)": 1.54}, {"member": "e⁻ + TiCl3(NHtBu) → TiCl3⁻ + NHtBu (X = NHtBu, tert-butylamido)", "ωB97M-V": 0.98, "PBE0-D3(BJ)": 1.21, "r²SCAN-D4": 1.59, "B2GP-PLYP-D3(BJ)": 1.61}, {"member": "e⁻ + TiCl3(NMe2) → TiCl3⁻ + NMe2 (X = NMe2, dimethylamido)", "note": "ωB97M-V is 0.76 eV from CCSD(T) for this value, so the main value is unsure. CCSD(T) is unsure, since its triples move it by 0.99 eV for this value.", "ωB97M-V": 0.71, "PBE0-D3(BJ)": 0.96, "r²SCAN-D4": 1.34, "B2GP-PLYP-D3(BJ)": 1.39, "CCSD(T)": 1.47}, {"member": "e⁻ + TiCl3(NEtMe) → TiCl3⁻ + NEtMe (X = NEtMe, ethylmethylamido)", "ωB97M-V": 0.72, "PBE0-D3(BJ)": 0.96, "r²SCAN-D4": 1.34, "B2GP-PLYP-D3(BJ)": 1.41}, {"member": "e⁻ + TiCl3(NEt2) → TiCl3⁻ + NEt2 (X = NEt2, diethylamido)", "ωB97M-V": 0.73, "PBE0-D3(BJ)": 0.97, "r²SCAN-D4": 1.34, "B2GP-PLYP-D3(BJ)": 1.44}, {"member": "e⁻ + TiCl3(NC4H8) → TiCl3⁻ + NC4H8 (X = NC4H8, pyrrolidino)", "ωB97M-V": 0.72, "PBE0-D3(BJ)": 0.95, "r²SCAN-D4": 1.34, "B2GP-PLYP-D3(BJ)": 1.43}, {"member": "e⁻ + TiCl3(NSi2H6) → TiCl3⁻ + NSi2H6 (X = NSi2H6, disilylamido)", "note": "ωB97M-V is 0.73 eV from CCSD(T) for this value, so the main value is unsure. CCSD(T) is unsure, since its triples move it by 0.99 eV for this value.", "ωB97M-V": 1.38, "PBE0-D3(BJ)": 1.63, "r²SCAN-D4": 1.98, "B2GP-PLYP-D3(BJ)": 2.12, "CCSD(T)": 2.11}, {"member": "e⁻ + TiCl3(hmds) → TiCl3⁻ + hmds (X = hmds, bis(trimethylsilyl)amido)", "ωB97M-V": 1.39, "PBE0-D3(BJ)": 1.64, "r²SCAN-D4": 1.94, "B2GP-PLYP-D3(BJ)": 2.17}, {"member": "e⁻ + TiCl3(OH) → TiCl3⁻ + OH (X = OH, hydroxo)", "note": "ωB97M-V is 0.58 eV from CCSD(T) for this value, so the main value is unsure. CCSD(T) is unsure, since its triples move it by 0.94 eV for this value.", "ωB97M-V": 2.01, "PBE0-D3(BJ)": 2.22, "r²SCAN-D4": 2.74, "B2GP-PLYP-D3(BJ)": 2.51, "CCSD(T)": 2.58}, {"member": "e⁻ + TiCl3(OMe) → TiCl3⁻ + OCH3 (X = OMe, methoxo)", "note": "ωB97M-V is 0.72 eV from CCSD(T) for this value, so the main value is unsure. CCSD(T) is unsure, since its triples move it by 0.97 eV for this value.", "ωB97M-V": 1.63, "PBE0-D3(BJ)": 1.84, "r²SCAN-D4": 2.32, "B2GP-PLYP-D3(BJ)": 2.29, "CCSD(T)": 2.36}, {"member": "e⁻ + TiCl3(OEt) → TiCl3⁻ + OEt (X = OEt, ethoxo)", "note": "ωB97M-V is 0.75 eV from CCSD(T) for this value, so the main value is unsure. CCSD(T) is unsure, since its triples move it by 0.98 eV for this value. Its own record has more doubts.", "ωB97M-V": 1.65, "PBE0-D3(BJ)": 1.85, "r²SCAN-D4": 2.33, "B2GP-PLYP-D3(BJ)": 2.32, "CCSD(T)": 2.4}, {"member": "e⁻ + TiCl3(OiPr) → TiCl3⁻ + OiPr (X = OiPr, isopropoxo)", "ωB97M-V": 1.77, "PBE0-D3(BJ)": 1.98, "r²SCAN-D4": 2.46, "B2GP-PLYP-D3(BJ)": 2.45}, {"member": "e⁻ + TiCl3(OtBu) → TiCl3⁻ + OtBu (X = OtBu, tert-butoxo)", "ωB97M-V": 1.85, "PBE0-D3(BJ)": 2.06, "r²SCAN-D4": 2.53, "B2GP-PLYP-D3(BJ)": 2.54}, {"member": "e⁻ + TiCl3(OCH2CF3) → TiCl3⁻ + OCH2CF3 (X = OCH2CF3, 2,2,2-trifluoroethoxo)", "ωB97M-V": 1.6, "PBE0-D3(BJ)": 1.8, "r²SCAN-D4": 2.29, "B2GP-PLYP-D3(BJ)": 2.24}, {"member": "e⁻ + TiCl3(OPh) → TiCl3⁻ + OPh (X = OPh, phenoxo)", "note": "In the reference determinant of B2GP-PLYP-D3(BJ), OPh is a mixture of spins (⟨S²⟩ is 0.97, against 0.75 for a pure doublet), which makes B2GP-PLYP-D3(BJ) less sure.", "ωB97M-V": 0.86, "PBE0-D3(BJ)": 1.13, "r²SCAN-D4": 1.59, "B2GP-PLYP-D3(BJ)": 1.7}, {"member": "e⁻ + TiCl3(OSiH3) → TiCl3⁻ + SiH3O (X = OSiH3, siloxo)", "note": "ωB97M-V is 0.71 eV from CCSD(T) for this value, so the main value is unsure. CCSD(T) is unsure, since its triples move it by 0.94 eV for this value.", "ωB97M-V": 2.32, "PBE0-D3(BJ)": 2.53, "r²SCAN-D4": 2.99, "B2GP-PLYP-D3(BJ)": 2.98, "CCSD(T)": 3.02}, {"member": "e⁻ + TiCl3(OSiMe3) → TiCl3⁻ + OSiMe3 (X = OSiMe3, trimethylsiloxo)", "ωB97M-V": 2.44, "PBE0-D3(BJ)": 2.65, "r²SCAN-D4": 3.09, "B2GP-PLYP-D3(BJ)": 3.12}, {"member": "e⁻ + TiCl3(SMe) → TiCl3⁻ + SMe (X = SMe, methanethiolato)", "note": "ωB97M-V is 0.67 eV from CCSD(T) for this value, so the main value is unsure. CCSD(T) is unsure, since its triples move it by 1.07 eV for this value.", "ωB97M-V": 0.25, "PBE0-D3(BJ)": 0.58, "r²SCAN-D4": 1.07, "B2GP-PLYP-D3(BJ)": 0.95, "CCSD(T)": 0.92}, {"member": "e⁻ + TiCl3(StBu) → TiCl3⁻ + StBu (X = StBu, tert-butanethiolato)", "note": "ωB97M-V lies 0.35 eV outside the other functionals' range for this value, so the main value is unsure. In smaller compounds of transition metals where it did so, CCSD(T) usually lay towards the others.", "ωB97M-V": 0.32, "PBE0-D3(BJ)": 0.67, "r²SCAN-D4": 1.14, "B2GP-PLYP-D3(BJ)": 1.06}, {"member": "e⁻ + TiCl3(O2CH) → TiCl3⁻ + O2CH (X = O2CH, formato)", "note": "ωB97M-V is 0.73 eV from CCSD(T) for this value, so the main value is unsure. CCSD(T) is unsure, since its triples move it by 0.95 eV for this value.", "ωB97M-V": 1.64, "PBE0-D3(BJ)": 1.76, "r²SCAN-D4": 2.19, "B2GP-PLYP-D3(BJ)": 2.31, "CCSD(T)": 2.37}, {"member": "e⁻ + TiCl3(OAc) → TiCl3⁻ + OAc (X = OAc, acetato)", "note": "ωB97M-V is 0.65 eV from CCSD(T) for this value, so the main value is unsure. CCSD(T) is unsure, since its triples move it by 0.83 eV for this value.", "ωB97M-V": 1.72, "PBE0-D3(BJ)": 1.81, "r²SCAN-D4": 2.21, "B2GP-PLYP-D3(BJ)": 2.21, "CCSD(T)": 2.37}, {"member": "e⁻ + TiCl3(acac) → TiCl3⁻ + acac (X = acac, acetylacetonato)", "note": "ωB97M-V lies 0.30 eV outside the other functionals' range for this value, so the main value is unsure. In smaller compounds of transition metals where it did so, CCSD(T) usually lay towards the others.", "ωB97M-V": 1.41, "PBE0-D3(BJ)": 1.71, "r²SCAN-D4": 2.24, "B2GP-PLYP-D3(BJ)": 2.11}, {"member": "e⁻ + TiCl3(hfac) → TiCl3⁻ + hfac (X = hfac, hexafluoroacetylacetonato)", "note": "ωB97M-V lies 0.32 eV outside the other functionals' range for this value, so the main value is unsure. In smaller compounds of transition metals where it did so, CCSD(T) usually lay towards the others.", "ωB97M-V": 1.34, "PBE0-D3(BJ)": 1.66, "r²SCAN-D4": 2.19, "B2GP-PLYP-D3(BJ)": 2.13}, {"member": "e⁻ + TiCl3(Me-amd) → TiCl3⁻ + Me-amd (X = Me-amd, N,N'-dimethylacetamidinato)", "ωB97M-V": 1.17, "PBE0-D3(BJ)": 1.42, "r²SCAN-D4": 1.8, "B2GP-PLYP-D3(BJ)": 1.93}, {"member": "e⁻ + TiCl3(dmae) → TiCl3⁻ + dmae (X = dmae, 2-dimethylaminoethoxo)", "ωB97M-V": 2.06, "PBE0-D3(BJ)": 2.14, "r²SCAN-D4": 2.5, "B2GP-PLYP-D3(BJ)": 2.8}, {"member": "e⁻ + TiCl3(dmp) → TiCl3⁻ + dmp (X = dmp, 3-dimethylaminopropyl)", "ωB97M-V": 0.47, "PBE0-D3(BJ)": 0.63, "r²SCAN-D4": 0.93, "B2GP-PLYP-D3(BJ)": 1.01}], "agreement": {"margin": 0.05, "all methods": {"on_each_member's_sign": {"agree": 38, "disagree": 11, "too_close_to_tell": 1}, "on_each_pair's_order": {"agree": 1104, "disagree": 43, "too_close_to_tell": 78}}, "PBE0-D3(BJ) against ωB97M-V": {"on_each_member's_sign": {"agree": 45, "disagree": 2, "too_close_to_tell": 3}, "on_each_pair's_order": {"agree": 1147, "disagree": 6, "too_close_to_tell": 72}, "mean_difference": 0.229, "mean_absolute_difference_as_percent_of_the_mean_size": 23.5, "mean_absolute_difference_in_changes_between_members_as_percent_of_their_mean_size": 8.1}, "r²SCAN-D4 against ωB97M-V": {"on_each_member's_sign": {"agree": 38, "disagree": 9, "too_close_to_tell": 3}, "on_each_pair's_order": {"agree": 1128, "disagree": 21, "too_close_to_tell": 76}, "mean_difference": 0.634, "mean_absolute_difference_as_percent_of_the_mean_size": 65.0, "mean_absolute_difference_in_changes_between_members_as_percent_of_their_mean_size": 14.7}, "B2GP-PLYP-D3(BJ) against ωB97M-V": {"on_each_member's_sign": {"agree": 38, "disagree": 10, "too_close_to_tell": 2}, "on_each_pair's_order": {"agree": 1134, "disagree": 15, "too_close_to_tell": 76}, "mean_difference": 0.618, "mean_absolute_difference_as_percent_of_the_mean_size": 63.3, "mean_absolute_difference_in_changes_between_members_as_percent_of_their_mean_size": 14.3}, "CCSD(T) against ωB97M-V": {"on_each_member's_sign": {"agree": 18, "disagree": 6}, "on_each_pair's_order": {"agree": 257, "disagree": 1, "too_close_to_tell": 18}, "mean_difference": 0.621, "mean_absolute_difference_as_percent_of_the_mean_size": 59.8, "mean_absolute_difference_in_changes_between_members_as_percent_of_their_mean_size": 9.1}}}]}